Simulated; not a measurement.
{"formula": "UTa2OS6Cl6", "space_group": "P-1", "property": "refractive index and optical absorption", "method": {"name": "r²SCAN+rVV10 by independent particles, moved to HSE06's gap, without excitons, local fields, phonons or spin–orbit coupling", "program": "dft", "known_error": "We have no test on magnets, and in our tests on 54 other crystals with direct gaps over 1.2 eV, it missed the refractive index measured below the gap by 3% on average."}, "notes": ["Spin–orbit coupling, which is left out, splits a partly filled f shell, and may change the gap and this spectrum markedly.", "The onsets share the error of HSE06's gap. We have no test on such magnets, and in our tests on four magnetic dioxides of actinides HSE06 missed the measured gap by 0.3 eV on average.", "Coordinates of k are in the reciprocal axes of the conventional cell.", "The remaining notes are on the crystal's structure and ground state.", "A partly filled 5f shell has several states in r²SCAN, and a calculation can end in one that is up to 0.1 eV per atom above the lowest, with another gap and another ranking of the magnetic orders.", "The ground state's moments on uranium are the spins alone, without the orbital moments that spin–orbit coupling brings. The real moments on uranium, and their order, may be quite different, or they may vanish.", "r²SCAN puts the filled 5f levels of uranium too high and the empty ones too low, so the real gap may be much wider than r²SCAN's, as it was by 1.5 to 2 eV in our tests of three dioxides.", "With spin–orbit coupling a gap in r²SCAN+rVV10 is usually too narrow, so it needn't be nearer the real one than the gap without.", "r²SCAN+rVV10 can choose the wrong magnetic order, or give one to a crystal that really has none."], "caution": "Some of these results are doubtful; see the notes after them.", "structure": {"cell": {"a": 6.867, "b": 9.445, "c": 12.601, "alpha": 85.01, "beta": 82.67, "gamma": 89.18}, "sites": [["U", "2i", 0.2328, 0.4077, 0.0968], ["Ta", "2i", 0.218, 0.0523, 0.224], ["Ta", "2i", 0.3511, 0.3069, 0.3638], ["O", "2i", 0.348, 0.2415, 0.2179], ["S", "2i", 0.0513, 0.8096, 0.8502], ["S", "2i", 0.0728, 0.1325, 0.4039], ["S", "2i", 0.103, 0.4782, 0.3127], ["S", "2i", 0.1703, 0.1197, 0.0382], ["S", "2i", 0.3445, 0.0356, 0.4083], ["S", "2i", 0.391, 0.544, 0.2676], ["Cl", "2i", 0.0267, 0.8512, 0.2631], ["Cl", "2i", 0.1152, 0.4274, 0.8959], ["Cl", "2i", 0.3084, 0.3497, 0.5424], ["Cl", "2i", 0.3025, 0.7007, 0.6462], ["Cl", "2i", 0.4027, 0.6608, 0.0026], ["Cl", "2i", 0.4915, 0.0623, 0.8386]], "relaxed_in": "r²SCAN+rVV10", "starting_structure": "a calculated one from the Materials Project"}, "values": {"refractive_index_at_long_wavelengths": 2.05, "electronic_permittivity": 4.2, "refractive_index_at_589_nm": 2.11, "refractive_index_at_589_nm_by_polarisation": {"at 28° from b": 2.07, "at 30° from a": 2.12, "at 40° from c": 2.14}, "birefringence_at_long_wavelengths": 0.062, "birefringence_at_589_nm": 0.072, "abbe_number": 23, "onset_of_direct_absorption_at_1_per_μm_eV": 2.99, "onset_above_band_gap_eV": 0.13, "onset_of_direct_absorption_at_10_per_μm_eV": 4.82, "direct_absorption_at_589_nm_per_μm": 0, "efficiency_of_an_ideal_solar_cell_0.5_μm_thick_by_direct_absorption_percent": 2.8}, "ground_state": {"method": "r²SCAN+rVV10", "program": "dft", "energy_above_hull_meV_per_atom": 1, "magnetic_order": "ferromagnetic", "kind_of_order_is_decided_in_this_method": false}, "notes_on_the_results": {"notes": ["Every transition is moved up by 2.03 eV, which makes the least direct gap 2.89 eV, as in HSE06. The band gap in HSE06 is 2.86 eV, and without phonons nothing is absorbed between the two.", "The transition across r²SCAN+rVV10's least direct gap, at the zone-boundary point k = (0, 0, 0.5), is forbidden or nearly so: its Kane energy 2|p|²/m is under 0.01 eV. The first transition at that point whose mean Kane energy is 1 eV or more lies 2.67 eV higher.", "Some polarisation reaches 1 per μm at 2.89 eV, but from 3.48 to 3.76 eV none does, and only at 3.93 eV do they all. The first polarisation lies at 54° from a and the last at 38° from b, 81° apart. In between, the strongest absorption falls back to 0.00 per μm, at 3.65 eV.", "Up to 10 eV, the mean ε₂, smoothed by 0.1 eV, has peaks of 0.77 at 4.1 eV, 5.4 at 6.7 eV and 5.8 at 7.4 eV.", "Sunlight (AM1.5G) offers 2.7 mA/cm² above the band gap of 2.86 eV, of which a film 500 nm thick on a mirror, with no reflection at its front, absorbs 1.2. With only the radiative loss of a perfect absorber with that gap, a film's efficiency would be 2.8%. That is as uncertain as the absorption near the edge.", "The shift exceeds the gap that it corrects, so the strength of the absorption near the edge is uncertain. Where that absorption is strong, the index is uncertain too, even at long wavelengths. In a magnet one shift for all transitions is crude, and those within an ion's own shell, which colour many such crystals, are missing. Local fields would lower the index and the absorption most for light polarised perpendicular to its chains. With uranium, spin–orbit coupling could lower the edge by anything from almost nothing to about 1.2 eV, and no value from this spectrum is corrected for that. If p, d or f levels of uranium form a band edge, spin–orbit coupling mixes them, which can brighten a weak or forbidden transition, though not one that parity forbids, and can shrink the spread between polarisations. r²SCAN+rVV10 misplaces the f levels of uranium, so the transitions from or to them are unreliable.", "A weaker band lies below the main absorption, and the onset at 1 per μm may be either's.", "The remaining notes are on the crystal's structure and ground state.", "The magnetic order is undecided, since the lowest states are too close to rank with confidence."]}, "run_times": {"this_property": ["HSE06 single point with band energies, 2 runs (32 atoms, 12 k-points, bands at 6 k-points, spin-polarised): 25 to 35 min each on 32 vCPUs (AMD EPYC).", "PBEsol+U single point, 2 runs (32 atoms, 4 k-points, spin-polarised): 36 s to 2.2 min each on 4 vCPUs (AMD EPYC).", "PBEsol+U search for the lowest filling of the orbitals (32 atoms, 4 k-points, spin-polarised, light settings): 3.3 min on 4 vCPUs (AMD EPYC).", "r²SCAN+rVV10 single point with independent-particle optics, 2 runs (32 atoms, 60 k-points, spin-polarised): 7.3 min (1 k-point for the optics, 92 empty bands) and 42 min (190 empty bands, k·p interpolation between the k-points) on 16 vCPUs (AMD EPYC).", "Together these used 46 vCPU-hours."]}}